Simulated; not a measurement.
{"formula": "Au2InAlSe4", "space_group": "I-4", "property": "Bader charges", "method": {"name": "r²SCAN+rVV10, with Bader's analysis of the density", "program": "our DFT code", "known_error": "In our tests on over 100 crystals, our DFT code's and VASP's mean charges of an element differed by 0.01 e in the median, and by about 0.3 e at most, in perchlorates, where our DFT code's match a calculation with all the electrons."}, "notes": ["A Bader charge is not an oxidation state: in a salt it's usually smaller, and in an alloy it also counts how the atoms share the space.", "Our own script averages the atoms' charges, and gives any maximum of the density on a bond between two like atoms of a non-metal or metalloid to those atoms.", "Electrons between the atoms, as in an electride, count as an atom's unless the density has a maximum there.", "The values leave out spin–orbit coupling."], "caution": "The crystal's structure or ground state is in some doubt; see the notes after the results.", "structure": {"cell": {"a": 5.951, "c": 11.527}, "sites": [["Au", "2a", 0, 0, 0], ["Au", "2c", 0, 0.5, 0.25], ["In", "2b", 0, 0, 0.5], ["Al", "2d", 0, 0.5, 0.75], ["Se", "8g", 0.2346, 0.2637, 0.868]], "relaxed_in": "r²SCAN+rVV10", "starting_structure": "a calculated one from the Alexandria database"}, "values": {"mean_charges_e": {"Au": 0.04, "In": 1.14, "Al": 2.19, "Se": -0.85}, "mean_basin_volumes_Å3": {"Au": 26.8, "In": 20.9, "Al": 6.6, "Se": 30.8}}, "ground_state": {"method": "r²SCAN+rVV10", "program": "our DFT code", "energy_above_hull_meV_per_atom": 121, "magnetic_order": "none"}, "notes_on_the_results": {"notes": ["The remaining notes are on the crystal's structure and ground state.", "The ground state's bands, in r²SCAN+rVV10, touch or overlap only slightly, and that functional can close a real gap."]}, "run_times": {"this_property": ["Our DFT code, r²SCAN+rVV10 single point with Bader charges (8 atoms, 432 k-points): 54 s on 4 vCPUs (AMD EPYC)."]}}